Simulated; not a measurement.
{"formula": "NiGe2", "space_group": "Cmce", "property": "Raman spectrum", "method": {"name": "harmonic modes at Γ, from force constants by perturbation theory in r²SCAN", "program": "The DFT code, with our own scripts for the modes and their symmetries", "known_error": "In our tests on 8 metals, half of 23 measured Raman lines were met within 2.1%, but three were 13 to 15% off."}, "notes": ["Only a few kinds of bond are examined in naming a mode's motion, so it may also stretch others.", "The lines' areas aren't calculated.", "The k-points can move a metal's low modes far: in our tests a denser mesh raised one by half in one metal, and made a large imaginary one real in another.", "The remaining notes are on the crystal's structure and ground state.", "A real form can lie above another if it is made at high pressure or temperature. DFT can also misrank two forms, as r²SCAN puts rutile above anatase, and hcp Co above bcc."], "caution": "Some of these results are doubtful; see the notes after them.", "values": {"lines_allowed_by_symmetry": 18, "strongest_line_cm-1": null, "strongest_line_percent_of_area": null, "strongest_line_efficiency_1e-9_per_cm_per_sr": null, "total_efficiency_1e-9_per_cm_per_sr": null, "lines": [{"frequency_cm-1": 92, "symmetry": "B1g", "kinetic_energy_and_motion": "Ge 67%, Ni 33%"}, {"frequency_cm-1": 104, "symmetry": "B2g", "kinetic_energy_and_motion": "Ni 58%, Ge 42%; stretches Ge–Ge and Ni–Ge"}, {"frequency_cm-1": 105, "symmetry": "Ag", "kinetic_energy_and_motion": "Ge 100%"}, {"frequency_cm-1": 109, "symmetry": "B1g", "kinetic_energy_and_motion": "Ge 66%, Ni 34%"}, {"frequency_cm-1": 128, "symmetry": "B1g", "kinetic_energy_and_motion": "Ni 59%, Ge 41%; stretches Ge–Ge"}, {"frequency_cm-1": 140, "symmetry": "Ag", "kinetic_energy_and_motion": "Ge 100%; stretches Ni–Ge"}, {"frequency_cm-1": 144, "symmetry": "B2g", "kinetic_energy_and_motion": "Ge 73%, Ni 27%; stretches Ge–Ge"}, {"frequency_cm-1": 157, "symmetry": "B3g", "kinetic_energy_and_motion": "Ge 96%; stretches Ge–Ge and Ni–Ge"}, {"frequency_cm-1": 167, "symmetry": "B3g", "kinetic_energy_and_motion": "Ge 86%; stretches Ge–Ge"}, {"frequency_cm-1": 175, "symmetry": "B2g", "kinetic_energy_and_motion": "Ni 75%, Ge 25%; stretches Ni–Ge"}, {"frequency_cm-1": 200, "symmetry": "B1g", "kinetic_energy_and_motion": "Ge 67%, Ni 33%; stretches Ni–Ge and Ge–Ge"}, {"frequency_cm-1": 203, "symmetry": "B2g", "kinetic_energy_and_motion": "Ge 60%, Ni 40%; stretches Ni–Ge and Ge–Ge"}, {"frequency_cm-1": 205, "symmetry": "Ag", "kinetic_energy_and_motion": "Ge 73%, Ni 27%; stretches Ge–Ge"}, {"frequency_cm-1": 217, "symmetry": "B3g", "kinetic_energy_and_motion": "Ge 100%"}, {"frequency_cm-1": 219, "symmetry": "B1g", "kinetic_energy_and_motion": "Ge 59%, Ni 41%; stretches Ni–Ge"}, {"frequency_cm-1": 243, "symmetry": "B3g", "kinetic_energy_and_motion": "Ge 100%; stretches Ge–Ge"}, {"frequency_cm-1": 252, "symmetry": "Ag", "kinetic_energy_and_motion": "Ni 73%, Ge 27%; stretches Ni–Ge"}, {"frequency_cm-1": 260, "symmetry": "B3g", "kinetic_energy_and_motion": "Ni 82%, Ge 18%; stretches Ni–Ge"}], "optical_modes_by_where_symmetry_allows_them": {"Raman": "4Ag + 5B1g + 4B2g + 5B3g", "infrared": "5B1u + 4B2u + 3B3u", "neither Raman nor infrared": "3Au"}}, "structure": {"cell": {"a": 10.806, "b": 5.74, "c": 5.731}, "sites": [["Ni", "8d", 0.1156, 0, 0], ["Ge", "8e", 0.25, 0.2445, 0.25], ["Ge", "8f", 0, 0.1546, 0.3434]], "relaxed_in": "r²SCAN", "starting_structure": "a calculated one from the Materials Project"}, "ground_state": {"method": "r²SCAN", "program": "dft", "energy_above_hull_meV_per_atom": 89, "magnetic_order": "none"}, "notes_on_the_results": {"notes": ["In r²SCAN the crystal has no gap, so any laser would be in resonance.", "A separate calculation of its harmonic spectrum, by frozen waves, found no imaginary mode at its own wavevectors.", "The remaining notes are on the crystal's structure and ground state.", "Another structure of this formula, one built by analogy with a form of NiSi₂, in space group Fm-3m, lies 26 meV per atom below the crystal."]}, "run_times": {"this_property": ["r²SCAN DFPT Γ-point phonons with their ground state (12 atoms, 560 k-points): 35 min on 16 vCPUs (AMD EPYC)."]}}